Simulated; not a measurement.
{"formula": "ZrCoRuSi2", "space_group": "I-4m2", "property": "orbital make-up of the electronic states", "method": {"name": "r²SCAN, with Löwdin's projections of the states", "program": "our DFT code", "known_error": "In our tests on 61 crystals, our DFT code and VASP agreed within 0.05 eV on a centre and 1 point on a share nine times in ten, but another choice of orbitals often changes a share by 10 to 60% of itself, and typically moves a centre by 0.1 eV, or by 0.3 for an early metal's d and 0.7 for a metal's p."}, "notes": ["Our DFT code projects the states on free atoms' orbitals, made orthogonal by Löwdin's method, and our own script averages over energy, so counts and shares are approximate.", "A shell's centre is the mean energy of the middle 80% of its filled states, over all its element's atoms, and its marks are the means around their 10% and 90% points. Its count includes its share of the bonds, so a formally empty shell has one too.", "Energies are from the Fermi level, and states are counted down to −12 eV, or −17 for Zr 4d and Si 3p. A shell may have gaps between its marks, so its centre is a mean and needn't be a level. Weight in a distant band can pull a mark far out, and the centre too.", "Densities of states are of both spins, and are converged to about 5%, except beside narrow peaks and in dips. Those at the Fermi level are averaged over about 0.1 eV, so beside a steep edge they take in its tail.", "The rest of the states lies in shells that aren't named, such as most elements' outer s, or in no orbital, as between the atoms. Most metals' empty p shells aren't projected on, so their neighbours' counts and shares take in part of that weight.", "The remaining notes are on the crystal's structure and ground state.", "r²SCAN puts the magnetic metals Cr, Fe and Co too low in energy beside many of their compounds, so one that has been made can seem unstable, most of all where that element is among its competing phases."], "structure": {"cell": {"a": 3.885, "c": 9.571}, "sites": [["Zr", "2a", 0, 0, 0], ["Co", "2c", 0, 0.5, 0.25], ["Ru", "2d", 0, 0.5, 0.75], ["Si", "4e", 0, 0, 0.3768]], "relaxed_in": "r²SCAN", "starting_structure": "a calculated one from the Alexandria database"}, "values": {"filled_shells": {"Zr 4d": {"electrons_per_atom": 2.9, "centre_eV": -2.6, "lower_mark_eV": -6.7, "upper_mark_eV": -0.5}, "Co 3d": {"electrons_per_atom": 8.0, "centre_eV": -1.84, "lower_mark_eV": -3.8, "upper_mark_eV": -0.7}, "Ru 4d": {"electrons_per_atom": 7.6, "centre_eV": -3.03, "lower_mark_eV": -5.7, "upper_mark_eV": -0.9}, "Si 3p": {"electrons_per_atom": 2.9, "centre_eV": -4.04, "lower_mark_eV": -6.9, "upper_mark_eV": -1.6}}, "states_at_the_fermi_level_per_eV_per_atom": 0.41, "mean_states_per_eV_per_atom_in_ranges_from_the_fermi_level": {"−1.5 to 0 eV": 0.92, "−0.3 to 0 eV": 0.51, "0 to 0.3 eV": 0.38, "0 to 1.5 eV": 0.55}, "shares_at_the_fermi_level_percent": {"Zr 4d": 32, "Co 3d": 28, "Ru 4d": 21, "Si 3p": 10, "the rest": 9}, "states_at_the_fermi_level_per_eV_per_atom_of_its_element": {"Zr 4d": 0.66, "Co 3d": 0.58, "Ru 4d": 0.42, "Si 3p": 0.1}}, "ground_state": {"method": "r²SCAN", "program": "our DFT code", "energy_above_hull_meV_per_atom": 32, "magnetic_order": "none"}, "notes_on_the_results": {"notes": ["Within 1.5 eV of the Fermi level the density of states, per eV and atom and averaged over about 0.1 eV, is highest (1.48) at −0.95 eV. It stays above half of that from −2.53 to −0.68 eV, which reaches beyond those 1.5 eV. Within 1.5 eV of the Fermi level it is lowest (0.37) at +0.10 eV."]}, "run_times": {"this_property": ["Our DFT code, r²SCAN single point with density of states (5 atoms, 10×10×10 k-mesh, 18×18×18 k-mesh for the density of states): 55 s on 4 vCPUs (AMD EPYC)."]}}